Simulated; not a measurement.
{"material": "amorphous Zr₅₀N₃₅Ta₁₀B₅", "nominal_atomic_percent": {"B": 5.0, "N": 35.0, "Ta": 10.0, "Zr": 50.0}, "how_its_cells_were_made": "The learned potential PET-MAD-S 1.6 cooled 6 melts of about 100 atoms (starting temperature 4400 to 4500 K) at 120 to 370 K/ps, with its pressure corrected to DFT's, to 45% of their starting temperature, and then to 300 K in a few ps. VASP, in r²SCAN at one k-point, without spin, then relaxed each glass's atoms and volume at 0 K. Springs keep nitrogen atoms from pairing while a cell is hot, so a real melt might lose that nitrogen as gas. So fast a quench leaves more disorder than a real glass has, and the composition may really crystallise or unmix.", "cell": "Number 5 of 6. One cell's values scatter about the glass's.", "atoms_in_the_cell": {"B": 5, "N": 35, "Ta": 10, "Zr": 50}, "structure": {"method": "A learned potential's quench, relaxed in r²SCAN by VASP.", "cubic_cell_side_angstrom": 11.468, "positions_angstrom": {"B": [[1.8, 4.46, 5.53], [7.39, 8.73, 5.65], [5.87, 4.14, 0.37], [4.12, 9.59, 4.99], [5.76, 7.66, 9.82]], "N": [[5.24, 10.06, 7.83], [1.74, 6.94, 3.03], [0.01, 7.31, 6.02], [8.91, 0.41, 1.91], [5.51, 1.83, 9.68], [8.41, 9.48, 0.23], [6.31, 1.36, 6.79], [9.01, 2.94, 6.66], [9.58, 6.31, 0.93], [9.38, 8.57, 8.56], [3.42, 0.61, 2.01], [3.26, 3.12, 8.18], [5.08, 6.17, 5.18], [8.53, 0.82, 10.13], [11.24, 5.08, 8.27], [3.46, 6.28, 7.77], [4.4, 6.61, 2.42], [3.62, 9.47, 3.6], [1.2, 10.19, 5.66], [11.3, 2.46, 9.94], [0.79, 0.65, 3.81], [8.05, 5.33, 7.99], [8.1, 4.3, 2.64], [6.73, 0.6, 4.14], [9.79, 11.43, 4.98], [1.15, 7.66, 9.05], [0.82, 9.63, 1.67], [6.74, 9.18, 2.5], [3.06, 11.22, 9.3], [0.06, 2.31, 1.7], [10.87, 8.48, 11.13], [2.61, 3.93, 2.23], [9.04, 3.45, 0.16], [10.8, 3.73, 4.05], [2.12, 4.93, 10.53]], "Ta": [[7.14, 2.61, 10.67], [10.21, 10.11, 1.15], [8.22, 1.29, 5.65], [4.43, 9.55, 9.61], [9.6, 1.58, 8.48], [7.88, 5.05, 0.66], [7.69, 11.46, 0.37], [6.74, 5.61, 9.54], [2.44, 2.49, 6.33], [0.25, 0.52, 6.09]], "Zr": [[9.7, 10.29, 9.83], [3.23, 6.89, 9.71], [0.2, 6.35, 10.39], [4.37, 1.32, 7.97], [1.06, 0.65, 9.24], [1.96, 8.3, 4.8], [1.32, 3.71, 8.88], [9.7, 4.18, 9.63], [5.5, 8.02, 3.88], [5.24, 11.02, 2.77], [9.48, 7.65, 5.04], [11.1, 3.45, 6.32], [5.95, 10.71, 5.93], [6.24, 9.18, 0.36], [8.86, 7.56, 10.73], [1.34, 0.26, 1.58], [7.44, 2.14, 2.49], [0.23, 5.82, 4.33], [10.12, 1.6, 0.1], [4.11, 0.47, 11.2], [0.26, 9.01, 7.43], [4.24, 2.69, 1.91], [1.31, 2.92, 3.58], [7.02, 6.17, 6.18], [10.26, 4.31, 1.89], [4.49, 7.87, 6.85], [4.26, 3.63, 10.09], [11.36, 7.51, 1.73], [2.37, 5.73, 1.16], [8.72, 4.09, 4.67], [9.11, 10.25, 6.74], [1.31, 9.29, 10.62], [5.3, 2.2, 4.9], [7.14, 3.26, 7.64], [2.91, 8.58, 1.84], [4.3, 4.69, 6.8], [9.75, 6.59, 7.74], [3.31, 5.48, 3.97], [7.14, 8.68, 8.2], [5.3, 6.44, 0.55], [1.34, 3.13, 0.24], [6.95, 0.26, 8.71], [2.78, 0.06, 4.3], [8.28, 7.65, 2.34], [2.86, 10.44, 7.18], [11.28, 10.06, 3.9], [1.44, 6.22, 7.17], [10.28, 1.41, 3.32], [8.14, 10.47, 3.68], [6.19, 5.09, 3.24]]}}, "density": {"method": "The volume that VASP's r²SCAN gave after the learned potential's quench.", "known_error": "Against 31 measured amorphous metals it was 3% high on average, and its root-mean-square error in a change was 9%.", "g_per_cm3": 7.61}, "resistivity": {"method": "Calculated by the Kubo–Greenwood formula, in r²SCAN without spin, by our plane-wave PAW DFT code, at 500 eV on a shifted 3×3×3 mesh. The formula's delta function is broadened to a half-width of 0.1 eV at 1/e of its height. The conductivity is averaged over the axes. The structure is VASP's relaxed one, with no thermal motion, so the temperature enters only by the Fermi function. Spin–orbit coupling, localisation beyond the cell, and a real sample's impurities, voids and surfaces are left out.", "known_error": "It narrowly missed our bar on 93 measured amorphous metals with under 40% of Mn, Fe and Co. It was about 10% low on average, and the root-mean-square error of the logarithm was 26% (32% among films), against 53% for one constant. By a split made afterwards, the 71 that are based on transition metals give 21% against 28%, with 83% of clearly different pairs in the right order, where our bar is 85%. All ten that measure over 300 µΩ cm came out at 0.4 to 0.7 of that. Only one of the 93 held nitrogen, and none was a boride or phosphide of an early transition metal.", "cautions": ["Some of these results are doubtful; see the notes after them."], "at_300_k_microohm_cm": 277.0, "at_other_broadenings_microohm_cm": {"0.05 eV": 314.0, "0.2 eV": 268.0, "0.4 eV": 246.0}, "notes_on_the_results": {"cautions": ["In this cell, the program found no broadening at which the conductivity is level at 300 K.", "The ten checked alloys that were calculated at over 200 µΩ cm came out at 0.5 to 1.4 of their measured values, and mostly too low."]}}, "density_of_states": {"method": "Our sums over the same levels, in r²SCAN without spin, by our plane-wave PAW DFT code, each broadened by exp(−x²/s²) with s = 0.15 eV, and counting both spins.", "known_error": "It wasn't checked against measurements. A measured Sommerfeld coefficient is larger than the bare one, by the electrons' coupling to vibrations and spins.", "at_the_fermi_level_per_ev_and_atom": 0.43}, "run_times": ["r²SCAN ground state and Kubo–Greenwood sums in our DFT code (100 atoms): 170 s on 16 vCPUs (AMD EPYC)."]}